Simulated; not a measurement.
{"formula": "TiPd12Sn3", "space_group": "P4/mmm", "property": "relaxed structure and formation energy", "method": {"name": "r²SCAN", "program": "dft", "known_error": "On alloys and other crystals with few anions or none in our tests, it missed measured formation enthalpies by 0.05 eV per atom and volumes by 1.5% on average. Its competing phases and elements may have used any of our builds. Put on one zero, their energies agreed within 0.13 meV per atom in nine of ten, but about one magnetic run in fifty ended in another state."}, "notes": ["A learned potential took the relaxation's first steps, and DFT finished it. No distortion of lower symmetry was looked for, except any that an order of spins or orbitals brings, so the crystal may be unstable against one.", "The values with spin–orbit coupling rest on a further run, with no atom moved. All the others leave it out.", "The hull is built from a list of measured and predicted phases of these elements, in the same method. Most of those were relaxed by a learned potential and then loosely by DFT, which in a few left the potential's cell as it was.", "In our tests the cohesive energies of 22 transition metals missed by 0.4 eV per atom on average, and a compound carries its elements' errors in proportion.", "The states at the Fermi level are averaged over about 0.1 eV.", "A label such as Pd1 counts that element's sites, in the structure's order.", "The formation energy is relative to ω-Ti (lower in r²SCAN than its usual form), fcc Pd (ferromagnetic in r²SCAN, unlike the real metal; the moments lower that metal by about 10 meV per Pd atom) and grey Sn.", "Our list of phases has no other structure of this formula, so none was compared.", "r²SCAN puts grey tin, the reference for Sn, about 0.1 eV per atom too far below white tin, the metal (against the real difference in Mehl et al., arXiv:2010.07168). So a metal's formation energy can be about 0.1 eV too high for each Sn atom, as our fit to measured intermetallics also finds, with a wide scatter. That changes its energy above the hull only where elemental Sn is a competing phase."], "values": {"formation_energy_eV_per_atom": -0.541, "energy_above_hull_meV_per_atom": 0, "cohesive_energy_eV_per_atom": 4.52, "band_gap_eV": 0.0, "states_at_fermi_level_per_eV_per_atom": 0.23, "unenhanced_sommerfeld_coefficient_mJ_per_K2_per_mol_of_atoms": 0.55, "density_g_per_cm3": 11.11, "volume_Å3_per_atom": 15.7, "magnetic_order": "none", "formation_energy_with_spin_orbit_eV_per_atom": -0.537, "band_gap_with_spin_orbit_eV": 0.0, "states_at_fermi_level_with_spin_orbit_per_eV_per_atom": 0.24, "dimensions_of_bonding": 3, "is_polar": false, "nearest_neighbours_Å": {"Pd–Pd": 2.73, "Ti–Pd": 2.73, "Pd–Sn": 2.81}, "neighbours": {"Ti": "12 Pd (8 at 2.73 and 4 at 2.81 Å) [cuboctahedron]", "Pd1": "8 Pd at 2.73 Å and 4 Ti at 2.81 Å [cuboctahedron]", "Pd2, Pd3 and Pd5": "4 Sn at 2.81 to 2.83 Å and 8 Pd at 2.81 to 2.84 Å [cuboctahedron]", "Pd4": "2 Ti at 2.73 Å, 8 Pd (2 at 2.73, 4 at 2.81 and 2 at 2.84 Å) and 2 Sn at 2.86 Å [cuboctahedron]", "Sn1 and Sn2": "12 Pd at 2.81 to 2.86 Å [cuboctahedron]"}, "shortest_distances_of_other_pairs_Å": {"Ti–Sn": 3.93, "Ti–Ti": 3.98, "Sn–Sn": 3.98}, "lowest_mixture_of_other_formulas": [{"formula": "TiPd15Sn4", "space_group": "P4/mmm", "share_of_atoms": 0.625, "formation_energy_eV_per_atom": -0.534, "structure_is_from": "Alexandria"}, {"formula": "TiPd9Sn2", "space_group": "P4/mmm", "share_of_atoms": 0.375, "formation_energy_eV_per_atom": -0.555, "structure_is_from": "Alexandria"}], "energy_above_that_mixture_meV_per_atom": 0}, "structure": {"cell": {"a": 3.976, "c": 15.886}, "sites": [["Ti", "1a", 0, 0, 0], ["Pd", "1c", 0.5, 0.5, 0], ["Pd", "1d", 0.5, 0.5, 0.5], ["Pd", "2h", 0.5, 0.5, 0.246], ["Pd", "4i", 0, 0.5, 0.1179], ["Pd", "4i", 0, 0.5, 0.373], ["Sn", "1b", 0, 0, 0.5], ["Sn", "2g", 0, 0, 0.2473]], "relaxed_in": "r²SCAN", "before_relaxation": {"source": "a calculated one from the Alexandria database", "space_group": "P4/mmm", "cell": {"a": 4.012, "c": 16.043}, "sites": [["Ti", "1a", 0, 0, 0], ["Pd", "1c", 0.5, 0.5, 0], ["Pd", "1d", 0.5, 0.5, 0.5], ["Pd", "2h", 0.5, 0.5, 0.2458], ["Pd", "4i", 0, 0.5, 0.1178], ["Pd", "4i", 0, 0.5, 0.373], ["Sn", "1b", 0, 0, 0.5], ["Sn", "2g", 0, 0, 0.2472]]}}, "notes_on_the_results": {"notes": ["The relaxed crystal is itself among the listed phases, one from Alexandria.", "No lower state came from starting with parallel or opposed spins."]}, "run_times": {"relaxation_and_ground_state": ["The learned potential PET-MAD, first guess at the structure, which DFT may not use (16 atoms): 11 s on 4 vCPUs (Intel Xeon).", "r²SCAN single point, 5 runs (16 atoms): from 10 s (196 k-points, light settings) to 47 s (243 k-points, light settings) on 4 vCPUs, summing to 95 s.", "r²SCAN single point, 7 runs: from 9 s (16 atoms, 243 k-points, spin-polarised, light settings) to 38 s (32 atoms, 128 k-points, spin-polarised, light settings) on 16 vCPUs, summing to 2.2 min.", "r²SCAN relaxation (16 atoms, 196 k-points, 6 steps): 11 s on 16 vCPUs (AMD EPYC).", "r²SCAN single point with band energies (16 atoms, 196 k-points, bands at 111 k-points): 21 s on 16 vCPUs (AMD EPYC).", "r²SCAN single point with density of states (16 atoms, 98 k-points, 784-point k-mesh for the density of states): 11 s on 16 vCPUs (AMD EPYC).", "r²SCAN+SOC single point with density of states (16 atoms, 98 k-points, 784-point k-mesh for the density of states): 38 s on 16 vCPUs (AMD EPYC).", "Together these used 65 vCPU-minutes."]}}